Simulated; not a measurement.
{"formula": "Sr6Al7O16", "space_group": "I-43d", "property": "surface energy and work function", "of": {"face": "(1 0 0)", "terminations": ["Al, with SrO2 at 0.26 Å beneath it as cut", "SrO2, with 2 O at 0.49 Å beneath it as cut"]}, "method": {"name": "r²SCAN on a slab", "program": "dft", "known_error": "In our r²SCAN tests, work functions were 0.2 eV too low on average and up to 0.7 (37 faces of 16 crystals), and five elements' mean surface energies within 21% of measurement; compounds' are untested."}, "notes": ["The surface stress is rough: in our test on one face of a metal, it went from 0.8 to 1.9 N/m with the mesh and the thickness.", "The cut breaks 7.9 Sr–O (2.48 to 2.62 Å) and 3.9 Al–O (1.76 to 1.78 Å) bonds per nm², for the two new faces together.", "The slab's two sides differ, so its energy and stress are their means, and any pair of numbers is in the order of the terminations.", "The slab is bare and stoichiometric. A learned potential (PET-OMat) chose its cut and starting positions, from which r²SCAN relaxed it, with its middle held. A reconstruction may have been missed, and no other thickness was tried."], "structure": {"cell": {"a": 12.351}, "sites": [["Sr", "24d", 0.1068, 0, 0.25], ["Al", "12a", 0.375, 0, 0.25], ["Al", "16c", 0.2339, 0.2339, 0.2339], ["O", "16c", 0.0646, 0.0646, 0.0646], ["O", "48e", 0.0366, 0.0447, 0.6473]], "relaxed_in": "r²SCAN", "starting_structure": "a guess, made by putting other elements into another crystal's structure, and relaxing or resizing it with learned potentials", "slab": {"atoms": 116, "thickness_A": 12.4, "surface_cell": {"a": 12.35, "b": 12.35, "gamma": 90.0}}}, "values": {"mean_surface_energy_J_per_m2": 1.01, "work_function_eV": [2.8, 2.33], "mean_tensile_surface_stress_averaged_over_directions_N_per_m": -0.1, "outer_atoms_move_out_from_slab_middle_A": [{"Al": 0.02}, {"O": -0.13, "Sr": 0.23}]}, "ground_state": {"method": "r²SCAN", "program": "dft", "energy_above_hull_meV_per_atom": 0, "magnetic_order": "none"}, "notes_on_the_results": {"notes": ["The remaining notes are on the crystal's structure and ground state.", "The ground state's Fermi level lies about 0.9 eV above a gap of about 3.8 eV, with 2 electrons between them for every 58 atoms."]}, "run_times": {"this_property": ["The learned potential PET-OMat, first guess at the structure, which DFT may not use (58 atoms): 11 s on 4 vCPUs (AMD EPYC).", "The learned potential PET-OMat, screening and relaxations of candidate slabs, 6 runs: from 8 s (at most 112 atoms) to 20 min (at most 200 atoms, 5 faces) on 16 vCPUs, summing to 28 min.", "r²SCAN relaxation in a fixed cell, 6 runs (cell with vacuum): from 2.4 min (116 atoms, 9 k-points, 8 steps) to 22 min (174 atoms, 12 k-points, 10 steps) on 16 vCPUs (Intel Xeon), summing to 64 min.", "r²SCAN single point, 9 runs: from 3.1 min (116 atoms, 25 k-points, cell with vacuum) to 25 min (174 atoms, 24 k-points, cell with vacuum) on 16 vCPUs, summing to 76 min.", "r²SCAN single point with band energies (116 atoms, 36 k-points, bands at 14 k-points, cell with vacuum): 12 min on 16 vCPUs (Intel Xeon).", "Together these used 48 vCPU-hours.", "These runs were for 6 cuts of its faces together."]}}